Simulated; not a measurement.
{"formula": "Rb4V3F10", "space_group": "I4/mmm", "property": "relaxed structure and formation energy", "method": {"name": "r²SCAN+U (U = 1 eV on V)", "program": "dft", "known_error": "On oxides and halides with a U in our tests, it missed measured formation enthalpies by 0.03 eV per atom and volumes by 1% on average. Its competing phases and elements may have used any of our builds. Put on one zero, their energies agreed within 0.13 meV per atom in nine of ten, but about one magnetic run in fifty ended in another state."}, "notes": ["A learned potential took the relaxation's first steps, and DFT finished it. No distortion of lower symmetry was looked for, except any that an order of spins or orbitals brings, so the crystal may be unstable against one.", "The hull is built from a list of measured and predicted phases of these elements, in the same method. Most of those were relaxed by a learned potential and then loosely by DFT, which in a few left the potential's cell as it was.", "The energies of the metals with a U, and of O₂, F₂ and Cl₂, each have a shift that is fitted to measured formation enthalpies.", "In our tests on fluorides of Cr and Co, the method favoured the metal's higher valence by about 0.2 eV per metal atom, which bears on the energy above the hull.", "A label such as Rb1 counts that element's sites, in the structure's order.", "The formation energy is relative to bcc Rb, V's fitted energy and F₂'s fitted energy.", "Our list of phases has no other structure of this formula, so none was compared.", "Its gap is called direct or indirect in the zone of the magnetic cell, which is twice as large as the crystal's primitive cell and folds its bands.", "In our tests on five chlorides and bromides, the gap in r²SCAN with a U was up to 1.5 eV too narrow. We have tested no fluoride, whose gap may be several eV too narrow.", "r²SCAN+U can choose the wrong magnetic order, or give one to a crystal that really has none."], "values": {"formation_energy_eV_per_atom": -3.057, "energy_above_hull_meV_per_atom": 0, "band_gap_eV": 2.74, "gap_is_direct": true, "least_direct_gap_eV": 2.74, "density_g_per_cm3": 4.25, "volume_Å3_per_atom": 15.74, "magnetic_order": "antiferromagnetic", "kind_of_order_is_decided_in_this_method": true, "net_moment_μB_per_formula_unit": 0.0, "dimensions_of_bonding": 3, "is_polar": false, "nearest_neighbours_Å": {"V–F": 2.08, "Rb–F": 2.8}, "neighbours": {"Rb1": "9 F (1 at 2.80, 4 at 2.91 and 4 at 2.96 Å)", "Rb2": "12 F (8 at 2.96 and 4 at 2.97 Å) [RbF₁₂ cuboctahedron]", "V1 and V2": "6 F at 2.08 to 2.11 Å [VF₆ octahedron]", "F1, F2 and F4": "2 V at 2.09 to 2.11 Å (179 to 180° apart) and 4 Rb at 2.91 to 2.97 Å", "F3": "1 V at 2.08 Å and 5 Rb (1 at 2.80 and 4 at 2.96 Å)"}, "shortest_distances_of_other_pairs_Å": {"Rb–V": 3.57}, "lowest_mixture_of_other_formulas": [{"formula": "Rb3V2F7", "space_group": "I4/mmm", "share_of_atoms": 0.706, "formation_energy_eV_per_atom": -3.051, "structure_is_from": "Alexandria"}, {"formula": "RbVF3", "space_group": "Pm-3m", "share_of_atoms": 0.294, "formation_energy_eV_per_atom": -3.074, "structure_is_from": "the Materials Project"}], "energy_above_that_mixture_meV_per_atom": 0}, "structure": {"cell": {"a": 4.185, "c": 30.558}, "sites": [["Rb", "4e", 0, 0, 0.2969], ["Rb", "4e", 0, 0, 0.4317], ["V", "2a", 0, 0, 0], ["V", "4e", 0, 0, 0.1375], ["F", "4c", 0, 0.5, 0], ["F", "4e", 0, 0, 0.0686], ["F", "4e", 0, 0, 0.2054], ["F", "8g", 0, 0.5, 0.1371]], "relaxed_in": "r²SCAN+U (U = 1 eV on V)", "before_relaxation": {"source": "a calculated one from the Alexandria database", "space_group": "I4/mmm", "cell": {"a": 4.268, "c": 31.115}, "sites": [["Rb", "4e", 0, 0, 0.2967], ["Rb", "4e", 0, 0, 0.4316], ["V", "2a", 0, 0, 0], ["V", "4e", 0, 0, 0.1377], ["F", "4c", 0, 0.5, 0], ["F", "4e", 0, 0, 0.0687], ["F", "4e", 0, 0, 0.2058], ["F", "8g", 0, 0.5, 0.1373]]}}, "notes_on_the_results": {"notes": ["Through its 6 F, V1 shares corners with 6 V (V–F–V 180°). Through its 6 F, V2 shares corners with 5 V (V–F–V 179 to 180°). That count leaves out Rb.", "The relaxed crystal is itself among the listed phases, one from Alexandria.", "Occupations of the d shells' natural orbitals, out of 1 for each spin, with U = 1 eV on V: V1, majority 1.00 × 3, 0.11 × 2 and minority 0.09 × 2, 0.04 × 3; V2, majority 1.00 × 3, 0.11 × 2 and minority 0.10, 0.09, 0.04 × 3."]}, "run_times": {"relaxation_and_ground_state": ["The learned potential PET-OMat, first guess at the structure, which DFT may not use (17 atoms): 9 s on 4 vCPUs (AMD EPYC).", "r²SCAN+U single point, 9 runs (spin-polarised): from 11 s (17 atoms, 25 k-points, light settings) to 24 s (34 atoms, 25 k-points, light settings) on 4 vCPUs (Intel Xeon), summing to 2.8 min.", "r²SCAN+U single point, 6 runs (spin-polarised): from 13 s (34 atoms, 36 k-points, light settings) to 24 s (34 atoms, 80 k-points) on 16 vCPUs (Intel Xeon), summing to 1.9 min.", "r²SCAN+U relaxation (17 atoms, 49 k-points, spin-polarised, 6 steps): 14 s on 16 vCPUs (Intel Xeon).", "r²SCAN+U single point (17 atoms, 25 k-points, light settings): 13 s on 4 vCPUs (Intel Xeon).", "r²SCAN+U single point with band energies, 2 runs (34 atoms, 80 k-points, spin-polarised): 45 s (bands at 32 k-points) and 56 s (bands at 39 k-points) on 16 vCPUs (Intel Xeon).", "Together these used 74 vCPU-minutes."]}}